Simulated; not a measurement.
{"formula": "FePd4Ag", "space_group": "Pmmm", "property": "optical response and colour of a metal", "method": {"name": "r²SCAN", "program": "dft", "known_error": "In our tests on 21 metals, its reflectance near 633 nm missed the measured one by 4 percentage points in the median, but by 19 to 28 in copper, TiN and AuAl₂, and in an earlier test by 38 in VN."}, "notes": ["The spectrum is that of independent particles, without local fields or spin–orbit coupling. The free electrons' damping isn't calculated, but taken as 0.1 eV. The transitions between bands are smeared by 0.1 eV, and their lifetimes, which would smooth peaks and dips, are left out.", "A reflectance is a flat surface's at normal incidence, and the colour is that of its mirror reflection in daylight. They and ε are means over polarisations. The film is free-standing and has that mean ε, and the sunlight is AM1.5G. The sphere is far smaller than the wavelength, and a value for a range is a mean over photon energy.", "These are the figures of the magnetic order that is given, and can change much with that order. The plasma energy and colour can be far off if the moments are false.", "The lowest plasmon is taken as the first energy at which ε₁ rises through zero with an ε₂ under 2, or under 5 if that zero is sharp.", "The remaining notes are on the crystal's structure and ground state.", "r²SCAN puts the magnetic metals Cr, Fe and Co too low in energy beside many of their compounds, so one that has been made can seem unstable, most of all where that element is among its competing phases.", "r²SCAN can give a metal moments that are too large, or that the real one lacks, and can choose the wrong order."], "values": {"unscreened_plasma_energy_of_free_electrons_eV": 5.42, "least_unscreened_plasma_energy_over_polarisations_eV": 4.87, "polarisation_of_plasmon_and_onset": "along a", "lowest_plasmon_eV": null, "interband_onset_eV": null, "reflectance_percent": {"450 nm": 62, "550 nm": 65, "633 nm": 69, "650 nm": 69}, "permittivity_at_633_nm": {"ε1": -14, "ε2": 24}, "interband_ε2": {"0.5 eV": 51, "0.75 eV": 45, "1 eV": 38, "1.25 eV": 36, "1.5 eV": 36, "2 eV": 22, "3 eV": 11, "5 eV": 5.1}, "plasmonic_quality_−ε1/ε2_at_633_nm": 0.58, "colour_CIELAB": {"L*": 85, "a*": 1, "b*": 4, "C*": 4}, "sunlight_absorbed_by_an_opaque_piece_percent": 32, "daylight_through_a_10_nm_film_percent": 21, "width_of_hyperbolic_range_eV": 0.0, "absorption_of_a_small_sphere_in_water_um2_per_um3": {"400 to 700 nm": 16, "700 to 1350 nm": 3.8}, "mean_interband_ε2_from_800_to_2500_nm": 40}, "structure": {"cell": {"a": 2.794, "b": 3.81, "c": 8.423}, "sites": [["Fe", "1a", 0, 0, 0], ["Pd", "2q", 0, 0, 0.3236], ["Pd", "2t", 0.5, 0.5, 0.1566], ["Ag", "1h", 0.5, 0.5, 0.5]], "relaxed_in": "r²SCAN", "starting_structure": "a calculated one from the Alexandria database"}, "ground_state": {"method": "r²SCAN", "program": "dft", "energy_above_hull_meV_per_atom": 43, "magnetic_order": "ferromagnetic"}, "notes_on_the_results": {"notes": ["The free electrons' plasma energy is 5.42 eV (6.3 along a, 4.9 along b and 4.9 along c). The plasmon is given for light polarised along a, where the crystal conducts best. That polarisation's ε₁ first rises through zero at 7.61 eV, but with an ε₂ of 2.1 that is too damped to count as a plasmon. With such a loss a zero counts only if its width is under a fifth of its energy, and this one's width is 4.47 eV. That polarisation has no plasmon up to 24 eV. By axis, the lowest plasmons are: none under 8 eV (a zero at 7.61 eV is too damped) along a, 7.75 eV along b and 7.68 eV along c.", "For light polarised along a, the ε₂ of the transitions between bands is already over 1 at 0.3 eV, the lowest energy that is looked at, so no onset is given.", "At 633 nm, depending on the polarisation, it reflects 69% along a, 72% along b and 66% along c, a contrast of 6 points.", "The absorption of a small sphere of it in water has no strong, clear peak between 0.5 and 5 eV, but rises to 101 μm² per μm³ by 5 eV. The sphere's plasmon needs ε₁ near −3.5 and a small ε₂.", "From 7.61 eV to 7.75 eV, ε₁ is negative for one polarisation and positive for another. But to count as hyperbolic it has to be larger in size than ε₂ in both, and no such range is 0.05 eV wide. Within that stretch it comes nearest at 7.68 eV, where ε is 0.07 + 2.1i along a, −0.08 + 2.0i along b and 0.00 + 2.0i along c."]}, "run_times": {"this_property": ["r²SCAN single point with independent-particle optics (6 atoms, 936 k-points, 468-point k-mesh for the optics, 111 bands, k·p interpolation between the k-points, spin-polarised): 3.6 min on 4 vCPUs (AMD EPYC)."]}}